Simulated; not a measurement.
{"formula": "Tl2LaBiSe4", "space_group": "P2/m", "property": "refractive index and optical absorption", "method": {"name": "r²SCAN with spin–orbit coupling, by independent particles, with the shift that would give HSE06's gap without the coupling, and without excitons, local fields or phonons", "program": "dft", "known_error": "In our tests it missed 15 measured gaps of compounds of Tl, Pb or Bi by 0.4 eV on average, mostly too low, and eight refractive indices were 4% too high."}, "notes": ["Each transition is smeared by 0.1 eV, which limits how well an onset is placed.", "r²SCAN misplaces the f levels of La, so the transitions from or to them are unreliable.", "The remaining notes are on the crystal's structure and ground state.", "The ground state's two gaps alone don't show whether spin–orbit coupling has inverted the bands.", "Without spin–orbit coupling, the gap in r²SCAN+rVV10 of a compound of Pb, Bi or Po can be far wider than the real one, as it is in PbTe and Bi₂Te₃.", "With spin–orbit coupling a gap in r²SCAN+rVV10 is usually too narrow, unless the bands are inverted, so it needn't be nearer the real one than the gap without."], "values": {"refractive_index_at_long_wavelengths": 3.48, "electronic_permittivity": 12.1, "refractive_index_at_589_nm": 4.32, "refractive_index_at_589_nm_by_polarisation": {"at 40° from c": 4.2, "along b": 4.39, "at 22° from a": 4.36}, "birefringence_at_long_wavelengths": 0.156, "birefringence_at_589_nm": 0.193, "abbe_number": null, "onset_of_direct_absorption_at_1_per_μm_eV": 1.03, "onset_above_band_gap_eV": 0.7, "onset_of_direct_absorption_at_10_per_μm_eV": 1.7, "direct_absorption_at_589_nm_per_μm": 26, "efficiency_of_an_ideal_solar_cell_0.5_μm_thick_by_direct_absorption_percent": 4.4}, "structure": {"cell": {"a": 7.473, "b": 4.319, "c": 7.995, "beta": 108.27}, "sites": [["Tl", "1a", 0, 0, 0], ["Tl", "1e", 0.5, 0.5, 0], ["La", "1f", 0, 0.5, 0.5], ["Bi", "1g", 0.5, 0, 0.5], ["Se", "2m", 0.2426, 0, 0.7166], ["Se", "2n", 0.2646, 0.5, 0.2834]], "relaxed_in": "r²SCAN+rVV10", "starting_structure": "a calculated one from the Alexandria database"}, "ground_state": {"method": "r²SCAN+rVV10", "program": "dft", "energy_above_hull_meV_per_atom": 8, "magnetic_order": "none"}, "notes_on_the_results": {"notes": ["Every transition is moved up by 0.18 eV, which without the coupling would make the least direct gap 1.47 eV, as in HSE06. The coupling narrows r²SCAN's least direct gap by 0.65 eV, to 0.64 eV, which the shift makes 0.82 eV. It narrows r²SCAN's band gap by 0.63 eV, and the same change turns the 0.97 eV in HSE06 into 0.34 eV.", "Some polarisation reaches 1 per μm at 1.00 eV, and at 1.10 eV all of them do, a spread of 0.10 eV. The first polarisation lies at 52° from c and the last at 30° from a, 85° apart.", "Up to 8 eV, the mean ε₂, smoothed by 0.1 eV, has peaks of 15 at 2.4 eV and 13 at 3.8 eV.", "Light of 589 nm lies above the direct gap, so the index there is the real part of a complex one, which we haven't tested and which can change fast with the wavelength. The mean index doesn't rise from 656 nm to 486, where it is 4.29 and 3.61, so it has no Abbe number.", "Sunlight (AM1.5G) offers 68.1 mA/cm² above the band gap of 0.34 eV, of which a film 500 nm thick on a mirror, with no reflection at its front, absorbs 47.2 by direct transitions. With only the radiative loss of a perfect absorber with that gap, a film's efficiency would be 4.4%. With so indirect a gap a real film also absorbs with a phonon's help, as silicon does, and could be far more efficient.", "Without the coupling, by the same functional and shift, absorption would reach 1 per μm at 1.67 eV, which is 0.70 eV above its band gap of 0.97 eV; the spread between polarisations would be 0.40 eV; at 589 nm the absorption would be 5.9 per μm and the index 4.04; a film's efficiency would be 15.2%."]}, "run_times": {"this_property": ["r²SCAN single point, 2 runs (8 atoms): 7 s (36 k-points) and 23 s (168 k-points) on 4 vCPUs.", "r²SCAN single point with band energies (8 atoms, 100 k-points, bands at 145 k-points): 7 s on 16 vCPUs (AMD EPYC).", "r²SCAN single point with band energies (8 atoms, 100 k-points, bands at 26 k-points): 9 s on 4 vCPUs (AMD EPYC).", "HSE06 single point with band energies (8 atoms, 72 k-points, bands at 5 k-points): 16 s on 16 vCPUs (AMD EPYC).", "r²SCAN+SOC single point with band energies (8 atoms, 60 k-points, with a search for the band edges over many further k-points): 19 s on 16 vCPUs (Intel Xeon).", "r²SCAN+SOC ground state and band symmetries (8 atoms, 96 k-points): 45 s on 16 vCPUs (AMD EPYC).", "r²SCAN+SOC single point with independent-particle optics (8 atoms, 180 k-points, 1,440-point k-mesh for the optics, 228 bands): 10 min on 16 vCPUs (Intel Xeon).", "r²SCAN single point with independent-particle optics (8 atoms, 180 k-points, 1,440-point k-mesh for the optics, 114 bands): 32 s on 16 vCPUs (AMD EPYC).", "r²SCAN single point with independent-particle optics (8 atoms, 140 k-points, 70-point k-mesh for the optics, 114 bands, k·p interpolation between the k-points): 44 s on 4 vCPUs (AMD EPYC).", "Together these used 3.4 vCPU-hours."]}}